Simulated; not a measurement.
{"material": "amorphous SiO₂/largely crystalline HfO₂ with an oxide layer of 75% Al and 25% Lu", "family": "dipole layers between amorphous silica and largely crystalline hafnia", "design": {"dopant": "Al", "codopant": "Lu", "share": 25}, "added_cations_1e14_per_cm2": {"Al": 5.44, "Lu": 1.81}, "method": "Learned potentials made this structure. NEP89 quenched the two films, and PET-MAD relaxed them, and then, with every mass set to 25 u, melted the middle of the stack at 5000 K, held it at 3200 K for 4.5 ps, cooled it to 1400 K in 9 ps and then to 100 K, and relaxed it. r²SCAN at 500 eV (PAW, Γ point, dipole correction) then relaxed it for up to 12 steps, towards 0.12 eV/Å. Atoms tagged 0 stayed where the potentials put them, and those tagged 2 moved as one body. The undoped stacks' and crystalline oxides' values were calculated beforehand in the DFT code, with the same PAW files. A threshold shift is the vacuum step of a blank, which is the same stack with a layer of HfO₂, less this stack's.", "check_against_measurements": "This method missed its check: for six elements, differences between mean shifts were 0.32 V off, where 0.25 was allowed and predicting no change gives 0.44. That supports a large change's direction, and not its size. The other quantities are unchecked. Measured with Al alone, in other stacks: +40 mV for each 10¹⁴/cm² (Suarez-Segovia et al., IEEE Electron Device Letters), and +0.12 V for 0.56 nm of its oxide (Zheng et al., IEEE Transactions on Electron Devices, 2022). No measured shift was compared for Lu.", "limits": "There is no silicon channel, gate metal or fixed charge, and the layer was put at the interface by hand. The potentials have no explicit long-range electrostatics. PET-MAD's energies favour large dipoles more than r²SCAN's do, so it probably exaggerates differences between layers. The slab's free faces can set its gap. The melt's height is fixed by an assumed volume for each oxide, which the added thickness mostly repeats.", "note": "This is one small glass. Its step scatters from glass to glass by 0.6 to 1.2 V, depending on the layer, so only the mean of many is a prediction. A state's shares are as the DFT code divides it among the atoms, and another division would give other shares.", "zero_of_the_shifts": "The blank only adds HfO₂ to HfO₂, which should shift nothing, yet its vacuum step lies 0.26 ± 0.05 V from that of the stack with no layer, for an unknown cause. So the zero of these shifts is unsure by about that much, and those from the blank were mostly more negative than the measured ones. This layer's mean shift is negative from the blank and positive from the stack with no layer, so the calculation doesn't show which way it moves a threshold.", "threshold_shift_of_all_cells_V": {"mean": -0.041, "standard_error": 0.077, "cells": 127, "mean_from_the_stack_with_no_layer": 0.223}, "r2SCAN": {"vacuum_step_hafnia_less_silica_eV": -1.158, "slab_gap_eV": 3.953, "highest_filled_state_shares": {"Si": 0.02, "O": 0.92, "Hf": 0.01, "Al": 0.01, "Lu": 0.04}, "lowest_empty_state_shares": {"Si": 0.0, "O": 0.43, "Hf": 0.57, "Al": 0.0, "Lu": 0.0}, "threshold_shift_V": -0.322, "largest_force_left_eV_per_angstrom": 0.29, "dopants": {"Al": {"effective_coordination_number": 4.13, "oxygen_bond_angstrom": 1.795, "share_of_its_oxygens_on_Si": 0.35, "share_of_its_oxygens_on_Hf": 0.5}, "Lu": {"effective_coordination_number": 4.36, "oxygen_bond_angstrom": 2.142, "share_of_its_oxygens_on_Si": 0.56, "share_of_its_oxygens_on_Hf": 0.33}}, "Si_O_Si_bridges": 43, "oxygens_on_one_Si": 10, "O_O_bonds": 0}, "structure_from_the_learned_potentials": {"cell_angstrom": [10.5, 10.5, 29.0], "elements": "Si O Si O O O O O O Si O O Si O O O Si O O O Si O O O Si O O O O O Si O Si Si Si Si Si Si O O O O O Si Si O O O Si O O Si O Si Si O O Si O Si O O O O Si O O O O O Si O O Hf O O O O O O O O Hf Hf O Hf O O Hf O O O O O O O O O Hf Hf Hf Hf Hf Hf Hf O Hf O O O O O Hf Hf Hf Hf O O O Hf O O O Hf O O O Hf O O O O O Hf Hf O O O O Hf O Hf O O O Al O O Al O O O O O Lu Al O O Lu O Al Al O Al", "tags": "00101001100001000111111100000101000011100011011011010110011001000110111021122122111211212121211222121211122111121121221122221122221212211212122111111111111111111111", "positions_angstrom": [[4.132, 8.754, 6.109], [2.688, 8.373, 5.407], [0.083, 9.464, 12.277], [7.721, 10.191, 6.47], [9.33, 8.393, 12.274], [3.812, 10.216, 6.717], [1.936, 1.716, 6.227], [3.973, 3.104, 10.324], [3.884, 9.217, 12.471], [5.612, 3.394, 6.821], [0.353, 2.418, 8.317], [10.269, 0.332, 6.823], [8.254, 7.881, 8.644], [9.574, 2.721, 10.518], [8.756, 3.938, 8.079], [3.432, 5.638, 8.527], [9.342, 2.672, 8.91], [1.607, 1.944, 10.724], [2.318, 7.005, 12.492], [6.557, 2.387, 10.743], [2.8, 8.358, 11.623], [5.93, 4.909, 10.606], [7.947, 1.995, 13.308], [1.521, 6.059, 10.155], [0.407, 1.832, 6.779], [3.043, 1.366, 8.497], [9.001, 9.326, 8.627], [4.945, 4.82, 6.397], [0.233, 7.231, 5.728], [1.347, 9.017, 11.328], [9.237, 6.753, 6.167], [3.345, 7.876, 10.155], [8.638, 3.799, 6.452], [2.546, 6.866, 9.152], [3.883, 5.871, 6.972], [1.753, 7.31, 6.254], [1.251, 5.879, 11.75], [6.643, 2.173, 12.353], [3.867, 0.577, 10.802], [9.83, 2.774, 5.952], [2.514, 5.866, 6.077], [5.71, 3.415, 8.425], [0.205, 2.231, 12.952], [9.505, 4.303, 16.2], [7.04, 8.724, 6.251], [3.594, 3.874, 14.569], [0.689, 9.744, 13.723], [8.46, 1.379, 8.433], [5.527, 3.459, 10.004], [10.037, 0.291, 11.473], [4.424, 7.41, 6.997], [8.799, 6.975, 11.659], [5.634, 8.903, 5.447], [6.153, 5.283, 12.176], [0.136, 1.796, 11.378], [9.16, 6.843, 7.79], [8.917, 5.226, 5.739], [3.073, 1.764, 10.059], [8.245, 7.291, 10.147], [3.354, 1.25, 6.928], [6.888, 8.104, 7.772], [10.133, 6.024, 11.856], [7.098, 3.296, 6.156], [4.581, 2.198, 6.417], [8.854, 0.055, 7.583], [1.886, 4.672, 12.642], [5.625, 0.966, 12.743], [1.863, 7.658, 7.874], [7.519, 6.179, 12.332], [4.842, 5.879, 12.844], [4.115, 0.359, 12.4], [8.114, 7.74, 5.504], [9.112, 1.625, 23.539], [6.707, 1.512, 18.296], [7.944, 5.041, 19.884], [6.303, 1.622, 23.589], [9.113, 5.127, 23.536], [8.045, 8.688, 20.009], [1.373, 3.373, 21.777], [3.868, 8.623, 23.54], [5.265, 5.167, 19.748], [10.432, 5.36, 19.437], [1.557, 8.779, 18.235], [10.407, 10.372, 23.165], [0.668, 3.286, 18.13], [4.201, 3.377, 19.473], [3.863, 1.63, 23.535], [2.693, 5.113, 19.89], [7.74, 1.624, 22.066], [5.224, 8.487, 19.43], [3.904, 6.872, 21.58], [10.148, 3.054, 15.339], [9.118, 8.625, 23.539], [7.098, 1.651, 16.156], [5.717, 4.789, 16.158], [3.86, 5.127, 23.54], [6.302, 5.123, 23.59], [3.898, 3.38, 21.58], [6.566, 5.207, 18.116], [5.157, 6.874, 23.166], [6.024, 8.476, 17.279], [2.491, 5.125, 22.064], [9.514, 3.392, 19.456], [8.958, 6.898, 19.485], [4.053, 6.825, 19.451], [6.623, 3.374, 21.776], [10.41, 6.874, 23.161], [3.168, 6.172, 15.209], [10.488, 1.479, 19.609], [8.016, 1.772, 19.858], [0.262, 10.303, 17.745], [9.149, 3.372, 21.582], [1.46, 5.116, 18.136], [1.447, 1.441, 18.096], [7.74, 5.124, 22.065], [4.275, 10.276, 19.503], [9.152, 10.372, 21.582], [1.053, 5.124, 23.587], [5.119, 6.588, 17.727], [9.36, 10.251, 19.414], [1.052, 1.623, 23.593], [6.309, 8.625, 23.591], [6.626, 10.373, 21.774], [5.152, 3.374, 23.163], [1.603, 1.193, 15.943], [0.182, 5.362, 16.576], [6.628, 6.875, 21.779], [5.16, 10.372, 23.164], [1.376, 10.374, 21.777], [3.902, 10.37, 21.583], [10.426, 8.344, 19.283], [9.152, 6.875, 21.579], [5.238, 1.557, 19.814], [2.495, 8.625, 22.066], [2.489, 1.624, 22.066], [2.708, 1.891, 19.719], [1.534, 8.701, 16.117], [1.379, 6.876, 21.772], [3.226, 4.08, 17.528], [10.403, 3.372, 23.166], [8.632, 3.818, 17.608], [7.744, 8.624, 22.067], [1.059, 8.622, 23.589], [2.712, 8.549, 19.948], [2.504, 6.97, 17.786], [3.298, 5.43, 13.546], [7.692, 6.924, 17.936], [8.308, 4.795, 15.262], [3.99, 4.759, 16.06], [4.411, 8.584, 16.205], [6.267, 3.737, 12.909], [3.078, 1.138, 13.296], [8.223, 0.108, 17.863], [7.23, 9.084, 15.876], [1.985, 2.528, 14.288], [0.71, 10.189, 15.443], [5.818, 3.284, 18.161], [9.494, 0.407, 15.201], [6.796, 3.456, 15.065], [2.81, 10.362, 18.144], [9.474, 1.881, 14.195], [2.992, 7.681, 16.042], [5.579, 10.421, 17.911], [7.996, 0.092, 16.084]]}, "structure_after_r2SCAN": {"cell_angstrom": [10.5, 10.5, 29.0], "elements": "Si O Si O O O O O O Si O O Si O O O Si O O O Si O O O Si O O O O O Si O Si Si Si Si Si Si O O O O O Si Si O O O Si O O Si O Si Si O O Si O Si O O O O Si O O O O O Si O O Hf O O O O O O O O Hf Hf O Hf O O Hf O O O O O O O O O Hf Hf Hf Hf Hf Hf Hf O Hf O O O O O Hf Hf Hf Hf O O O Hf O O O Hf O O O Hf O O O O O Hf Hf O O O O Hf O Hf O O O Al O O Al O O O O O Lu Al O O Lu O Al Al O Al", "tags": "00101001100001000111111100000101000011100011011011010110011001000110111021122122111211212121211222121211122111121121221122221122221212211212122111111111111111111111", "positions_angstrom": [[4.132, 8.754, 6.109], [2.688, 8.373, 5.407], [-0.124, 9.578, 12.148], [7.721, 10.191, 6.47], [9.161, 8.47, 12.19], [3.812, 10.216, 6.717], [1.936, 1.716, 6.227], [3.828, 3.189, 10.266], [3.616, 9.339, 12.522], [5.612, 3.394, 6.821], [0.353, 2.418, 8.317], [10.269, 0.332, 6.823], [8.254, 7.881, 8.644], [9.501, 2.846, 10.499], [8.756, 3.938, 8.079], [3.432, 5.638, 8.527], [9.342, 2.672, 8.91], [1.493, 2.034, 10.721], [2.164, 7.08, 12.431], [6.369, 2.41, 10.67], [2.627, 8.454, 11.588], [5.77, 5.003, 10.527], [7.791, 2.076, 13.064], [1.473, 6.063, 10.118], [0.407, 1.832, 6.779], [3.043, 1.366, 8.497], [9.001, 9.326, 8.627], [4.945, 4.82, 6.397], [0.233, 7.231, 5.728], [1.163, 9.061, 11.26], [9.237, 6.753, 6.167], [3.261, 7.931, 10.167], [8.638, 3.799, 6.452], [2.546, 6.866, 9.152], [3.883, 5.871, 6.972], [1.753, 7.31, 6.254], [1.127, 5.929, 11.698], [6.438, 2.237, 12.27], [3.685, 0.648, 10.84], [9.83, 2.774, 5.952], [2.514, 5.866, 6.077], [5.71, 3.415, 8.425], [0.027, 2.367, 12.934], [8.832, 4.596, 15.93], [7.04, 8.724, 6.251], [3.52, 4.176, 14.615], [0.407, 9.983, 13.584], [8.46, 1.379, 8.433], [5.391, 3.527, 9.969], [9.897, 0.401, 11.316], [4.424, 7.41, 6.997], [8.666, 7.016, 11.636], [5.634, 8.903, 5.447], [5.986, 5.378, 12.097], [0.014, 1.895, 11.373], [9.16, 6.843, 7.79], [8.917, 5.226, 5.739], [2.95, 1.832, 10.041], [8.157, 7.278, 10.115], [3.354, 1.25, 6.928], [6.888, 8.104, 7.772], [10.021, 6.092, 11.822], [7.098, 3.296, 6.156], [4.581, 2.198, 6.417], [8.854, 0.055, 7.583], [1.765, 4.746, 12.63], [5.422, 1.058, 12.751], [1.863, 7.658, 7.874], [7.372, 6.234, 12.273], [4.702, 6.018, 12.789], [3.906, 0.476, 12.441], [8.114, 7.74, 5.504], [8.422, 2.031, 23.298], [6.059, 1.861, 18.028], [7.298, 5.435, 19.668], [5.613, 2.028, 23.348], [8.423, 5.533, 23.295], [7.384, 9.099, 19.763], [0.683, 3.78, 21.536], [3.178, 9.029, 23.299], [4.608, 5.493, 19.543], [9.756, 5.764, 19.188], [0.942, 9.168, 18.04], [9.717, 10.778, 22.924], [-0.014, 3.673, 17.914], [3.518, 3.737, 19.224], [3.173, 2.036, 23.294], [1.987, 5.51, 19.66], [7.051, 2.03, 21.825], [4.58, 8.734, 19.126], [3.214, 7.279, 21.339], [9.708, 3.371, 15.284], [8.429, 9.031, 23.298], [6.488, 1.911, 15.917], [5.395, 5.363, 15.989], [3.17, 5.533, 23.299], [5.612, 5.529, 23.349], [3.208, 3.786, 21.339], [5.981, 5.518, 17.96], [4.467, 7.28, 22.925], [5.402, 8.764, 17.016], [1.802, 5.531, 21.823], [8.844, 3.776, 19.231], [8.301, 7.308, 19.26], [3.346, 7.122, 19.226], [5.933, 3.78, 21.535], [9.72, 7.28, 22.92], [2.674, 6.462, 15.056], [9.814, 1.89, 19.41], [7.312, 2.209, 19.614], [-0.315, 10.7, 17.603], [8.459, 3.779, 21.341], [0.742, 5.498, 17.859], [0.816, 1.851, 17.911], [7.05, 5.53, 21.824], [3.695, 10.56, 19.278], [8.462, 10.778, 21.341], [0.364, 5.53, 23.346], [4.301, 6.764, 17.448], [8.742, 10.637, 19.197], [0.363, 2.029, 23.352], [5.62, 9.031, 23.35], [5.937, 10.779, 21.533], [4.463, 3.78, 22.922], [1.127, 1.517, 15.768], [-0.595, 5.761, 16.354], [5.938, 7.281, 21.538], [4.47, 10.778, 22.923], [0.686, 10.78, 21.536], [3.213, 10.777, 21.342], [9.77, 8.711, 19.028], [8.463, 7.281, 21.338], [4.547, 1.909, 19.508], [1.806, 9.031, 21.825], [1.799, 2.03, 21.825], [1.992, 2.345, 19.534], [0.944, 9.039, 15.96], [0.689, 7.282, 21.531], [2.577, 4.463, 17.344], [9.713, 3.779, 22.925], [7.923, 4.213, 17.378], [7.055, 9.03, 21.826], [0.37, 9.028, 23.348], [2.088, 8.914, 19.722], [1.822, 7.325, 17.564], [3.137, 5.649, 13.5], [6.958, 7.299, 17.752], [7.691, 4.803, 14.842], [3.626, 5.331, 16.134], [3.783, 8.904, 15.969], [5.976, 3.8, 12.755], [2.922, 1.347, 13.325], [7.656, 0.534, 17.64], [6.666, 9.422, 15.704], [1.825, 2.82, 14.2], [0.248, 10.525, 15.24], [5.093, 3.621, 17.8], [9.048, 0.686, 15.062], [5.918, 3.705, 14.945], [2.214, 10.765, 17.986], [9.16, 2.209, 14.107], [2.366, 7.988, 15.838], [5.031, 10.69, 17.714], [7.479, 0.414, 15.864]]}, "run_times": ["melt and quench of 2 cells with the learned potential PET-MAD, 64 runs (164 atoms): 2,126 to 6,002 s each on 4 vCPUs (AMD EPYC, Intel Xeon).", "r²SCAN relaxation, 128 runs (164 atoms): 113 to 1,000 s each on 16 vCPUs (AMD EPYC, Intel Xeon).", "HSE06 single point, 4 runs (164 atoms): 379 to 558 s each on 16 vCPUs (AMD EPYC)."]}